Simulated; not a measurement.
{"series": "Scattering at the faces of Ru (hcp), with one adsorbed Si in the cell", "what_changes": "the face", "about": "These values are gathered from the members' own records, and the series may have further members that aren't given here. A pair of members is compared in the methods that have both. The methods disagree on it if two put it in opposite orders, each by more than any stated margin, and it's otherwise too close to tell if one is within that margin. Signs are counted likewise. A percentage is null where the mean size is within the margin. Agreement between methods doesn't show that they're right.", "quantities": [{"quantity": "the defect's cross-section, in Å²", "methods_and_checks": ["Plane-wave PAW DFT in the DFT code gave the probabilities with which the face reflects each Bloch state at the Fermi level of a half-infinite crystal into each other one. Boltzmann's equation then gave what that costs a current along the face, with the crystal's own band velocities and one mean free path for all states. Nothing is fitted. Structures were relaxed in r²SCAN (with rVV10 under a sheet), in cells about 1 nm wide, but for steps and ordered layers. A learned potential first relaxed any defects and roughness, and annealed or melted any cover that was laid at random, which may have ordered. All methods share those structures. Faces and their endings were chosen by their geometry, and not by their energies. drift_lost is 0 for a face that keeps every electron's velocity along it, and 1 for a diffuse one, and it passes 1 where electrons are turned back. One minus it is the specularity that gives a thick film the same resistivity under Fuchs' boundary condition on this crystal's own Fermi surface. That isn't the one that the free-electron formula would fit, nor the share that keeps its wavevector. The added resistivity times the thickness is for one such face on a film that is much thicker than the mean free path, and doesn't depend on that path. Both are means over the current's directions in the face, unless one is named. A point defect's cross-section is the rise in drift_lost over the flat bare face's, times the area for each defect. The atoms are frozen. Left out are roughness on scales beyond the cell, any conduction by surface states or by a covering layer itself, collisions while an electron lingers at the face, and a thin film's own quantised bands. This method missed its lab check. The main method differed from 14 measured rises in resistivity of thin single-crystal films, of 6 elemental metals, by a factor of 1.8 on average (all too low), with a guessed roughness or cover and the other face diffuse. In the one magnet it was over fourfold too low. It differed from 12 measured effects of covering or roughening a face by a factor of 2.0 on average, and on differences between one metal's covers did hardly better than predicting none. Nearly all of those measurements are from one laboratory. No compound has a firm check. Earlier calculations of scattering at faces missed too. For adsorbates in eight small cells, a cutoff of 570 eV, a thicker slab and a denser self-consistent mesh each moved drift_lost by at most 1.5%, four times the summed k-points by at most 3% (but one bare face's by 7%), and a deeper and finer relaxation by at most 6%. Cells 1.5 times as wide moved it by at most 3% for four rough faces and by +13% for an oxidised one, and raised four lone adsorbates' cross-sections by 0 to 23%. A smearing of 0.2 eV can itself change a face's reflections. Quantum wave packets, in tight-binding models fitted to DFT, were run on wide unrelaxed films 4 to 10 nm thick, with a lifetime of 15 fs. Their rise over the bulk's resistivity was the following multiple of this model's for the same finite film: 1.07 to 1.4 for rough Cu(111) and Cu(100), 1.4 to 1.6 for rough Rh(111), 1.6 to 2.4 for rough Mo(100), 0.8 to 0.9 for flat Cu(111), 1.2 to 1.3 for flat Rh(111), and 1.6 to 1.9 for flat Mo(100). On flat Cu(100) they gave a rise of 2 to 4%, where this model gives under 0.5%."], "members": [{"member": "Ru(0001)", "note": "It has one in each 101 Å².", "r²SCAN": 33.8, "PBEsol": 34.0, "LAK": 33.7}, {"member": "Ru(10-10), ending in Ru that lies 0.78 Å above the next layer", "note": "It has one in each 92 Å².", "r²SCAN": 21.4, "PBEsol": 21.4, "LAK": 21.0}, {"member": "Ru(11-20)", "note": "It has one in each 80 Å².", "r²SCAN": 9.6, "PBEsol": 9.9, "LAK": 8.5}], "agreement": {"margin": 1.5, "all methods": {"on_each_member's_sign": {"agree": 3, "disagree": 0}, "on_each_pair's_order": {"agree": 3, "disagree": 0}}, "PBEsol against r²SCAN": {"on_each_member's_sign": {"agree": 3, "disagree": 0}, "on_each_pair's_order": {"agree": 3, "disagree": 0}, "mean_difference": 0.167, "mean_absolute_difference_as_percent_of_the_mean_size": 0.8, "mean_absolute_difference_in_changes_between_members_as_percent_of_their_mean_size": 1.2}, "LAK against r²SCAN": {"on_each_member's_sign": {"agree": 3, "disagree": 0}, "on_each_pair's_order": {"agree": 3, "disagree": 0}, "mean_difference": -0.533, "mean_absolute_difference_as_percent_of_the_mean_size": 2.5, "mean_absolute_difference_in_changes_between_members_as_percent_of_their_mean_size": 4.1}}}, {"quantity": "the rise in resistivity times thickness for one defect on each nm², in µΩ cm nm", "methods_and_checks": ["Plane-wave PAW DFT in the DFT code gave the probabilities with which the face reflects each Bloch state at the Fermi level of a half-infinite crystal into each other one. Boltzmann's equation then gave what that costs a current along the face, with the crystal's own band velocities and one mean free path for all states. Nothing is fitted. Structures were relaxed in r²SCAN (with rVV10 under a sheet), in cells about 1 nm wide, but for steps and ordered layers. A learned potential first relaxed any defects and roughness, and annealed or melted any cover that was laid at random, which may have ordered. All methods share those structures. Faces and their endings were chosen by their geometry, and not by their energies. drift_lost is 0 for a face that keeps every electron's velocity along it, and 1 for a diffuse one, and it passes 1 where electrons are turned back. One minus it is the specularity that gives a thick film the same resistivity under Fuchs' boundary condition on this crystal's own Fermi surface. That isn't the one that the free-electron formula would fit, nor the share that keeps its wavevector. The added resistivity times the thickness is for one such face on a film that is much thicker than the mean free path, and doesn't depend on that path. Both are means over the current's directions in the face, unless one is named. A point defect's cross-section is the rise in drift_lost over the flat bare face's, times the area for each defect. The atoms are frozen. Left out are roughness on scales beyond the cell, any conduction by surface states or by a covering layer itself, collisions while an electron lingers at the face, and a thin film's own quantised bands. This method missed its lab check. The main method differed from 14 measured rises in resistivity of thin single-crystal films, of 6 elemental metals, by a factor of 1.8 on average (all too low), with a guessed roughness or cover and the other face diffuse. In the one magnet it was over fourfold too low. It differed from 12 measured effects of covering or roughening a face by a factor of 2.0 on average, and on differences between one metal's covers did hardly better than predicting none. Nearly all of those measurements are from one laboratory. No compound has a firm check. Earlier calculations of scattering at faces missed too. For adsorbates in eight small cells, a cutoff of 570 eV, a thicker slab and a denser self-consistent mesh each moved drift_lost by at most 1.5%, four times the summed k-points by at most 3% (but one bare face's by 7%), and a deeper and finer relaxation by at most 6%. Cells 1.5 times as wide moved it by at most 3% for four rough faces and by +13% for an oxidised one, and raised four lone adsorbates' cross-sections by 0 to 23%. A smearing of 0.2 eV can itself change a face's reflections. Quantum wave packets, in tight-binding models fitted to DFT, were run on wide unrelaxed films 4 to 10 nm thick, with a lifetime of 15 fs. Their rise over the bulk's resistivity was the following multiple of this model's for the same finite film: 1.07 to 1.4 for rough Cu(111) and Cu(100), 1.4 to 1.6 for rough Rh(111), 1.6 to 2.4 for rough Mo(100), 0.8 to 0.9 for flat Cu(111), 1.2 to 1.3 for flat Rh(111), and 1.6 to 1.9 for flat Mo(100). On flat Cu(100) they gave a rise of 2 to 4%, where this model gives under 0.5%."], "members": [{"member": "Ru(0001)", "note": "It has one in each 101 Å².", "r²SCAN": 2.42, "PBEsol": 2.44, "LAK": 2.42}, {"member": "Ru(10-10), ending in Ru that lies 0.78 Å above the next layer", "note": "It has one in each 92 Å².", "r²SCAN": 1.45, "PBEsol": 1.45, "LAK": 1.42}, {"member": "Ru(11-20)", "note": "It has one in each 80 Å².", "r²SCAN": 0.74, "PBEsol": 0.76, "LAK": 0.65}], "agreement": {"margin": 0.2, "all methods": {"on_each_member's_sign": {"agree": 3, "disagree": 0}, "on_each_pair's_order": {"agree": 3, "disagree": 0}}, "PBEsol against r²SCAN": {"on_each_member's_sign": {"agree": 3, "disagree": 0}, "on_each_pair's_order": {"agree": 3, "disagree": 0}, "mean_difference": 0.0133, "mean_absolute_difference_as_percent_of_the_mean_size": 0.9, "mean_absolute_difference_in_changes_between_members_as_percent_of_their_mean_size": 1.2}, "LAK against r²SCAN": {"on_each_member's_sign": {"agree": 3, "disagree": 0}, "on_each_pair's_order": {"agree": 3, "disagree": 0}, "mean_difference": -0.04, "mean_absolute_difference_as_percent_of_the_mean_size": 2.6, "mean_absolute_difference_in_changes_between_members_as_percent_of_their_mean_size": 5.4}}}]}